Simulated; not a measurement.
{"formula": "Li4CoCr3O8", "space_group": "P2/m", "property": "relaxed structure and formation energy", "method": {"name": "r²SCAN+U (U = 2.3 eV on Co and 1 eV on Cr)", "program": "dft", "known_error": "On oxides and halides with a U in our tests, it missed measured formation enthalpies by 0.03 eV per atom and volumes by 1% on average. Its competing phases and elements may have used any of our builds. Put on one zero, their energies agreed within 0.13 meV per atom in nine of ten, but about one magnetic run in fifty ended in another state."}, "notes": ["A learned potential took the relaxation's first steps, and DFT finished it. No distortion of lower symmetry was looked for, except any that an order of spins or orbitals brings, so the crystal may be unstable against one.", "The hull is built from a list of measured and predicted phases of these elements, in the same method. Most of those were relaxed by a learned potential and then loosely by DFT, which in a few left the potential's cell as it was.", "The energies of the metals with a U, and of O₂, F₂ and Cl₂, each have a shift that is fitted to measured formation enthalpies.", "A label such as Li1 counts that element's sites, in the structure's order.", "The formation energy is relative to bcc Li, Co's fitted energy, Cr's fitted energy and O₂'s fitted energy.", "The relaxed crystal is itself among the listed phases, one from the Materials Project.", "In our tests on oxides, the gap in r²SCAN with a U missed measured ones by 0.5 eV on average, and was about as often too wide as too narrow.", "r²SCAN+U can choose the wrong magnetic order, or give one to a crystal that really has none."], "structure": {"cell": {"a": 4.97, "b": 5.761, "c": 5.049, "beta": 109.12}, "sites": [["Li", "1a", 0, 0, 0], ["Li", "1b", 0, 0.5, 0], ["Li", "2j", 0.5, 0.2443, 0], ["Co", "1g", 0.5, 0, 0.5], ["Cr", "1h", 0.5, 0.5, 0.5], ["Cr", "2k", 0, 0.247, 0.5], ["O", "2m", 0.2499, 0, 0.7246], ["O", "2n", 0.2393, 0.5, 0.729], ["O", "4o", 0.2626, 0.2437, 0.2757]], "relaxed_in": "r²SCAN+U (U = 2.3 eV on Co and 1 eV on Cr)", "before_relaxation": {"source": "a calculated one from the Materials Project", "space_group": "P2/m", "cell": {"a": 5.111, "b": 5.914, "c": 5.115, "beta": 109.23}, "sites": [["Li", "1a", 0, 0, 0], ["Li", "1b", 0, 0.5, 0], ["Li", "2j", 0.5, 0.2464, 0], ["Co", "1g", 0.5, 0, 0.5], ["Cr", "1h", 0.5, 0.5, 0.5], ["Cr", "2k", 0, 0.2502, 0.5], ["O", "2m", 0.2441, 0, 0.7253], ["O", "2n", 0.2409, 0.5, 0.7259], ["O", "4o", 0.2573, 0.2501, 0.2731]]}}, "values": {"formation_energy_eV_per_atom": -2.227, "energy_above_hull_meV_per_atom": 5, "band_gap_eV": 2.4, "density_g_per_cm3": 4.51, "volume_Å3_per_atom": 8.54, "magnetic_order": "antiferromagnetic", "kind_of_order_is_decided_in_this_method": true, "net_moment_μB_per_formula_unit": 0.0, "dimensions_of_bonding": 3, "is_polar": false, "nearest_neighbours_Å": {"Co–O": 1.94, "Cr–O": 1.98, "Li–O": 2.08}, "neighbours": {"Li1, Li2 and Li3": "6 O at 2.08 to 2.15 Å [LiO₆ octahedron, angles 84 to 96°]", "Co": "6 O at 1.94 Å [CoO₆ octahedron]", "Cr1 and Cr2": "6 O at 1.98 to 2.00 Å [CrO₆ octahedron, angles 85 to 95°]", "O1 and O3": "1 Co at 1.94 Å, 2 Cr at 1.98 to 1.99 Å and 3 Li at 2.08 to 2.15 Å", "O2": "3 Cr (2 at 1.99 and 1 at 2.00 Å) and 3 Li (1 at 2.09 and 2 at 2.14 Å)"}, "shortest_distances_of_other_pairs_Å": {"Li–Li": 2.82, "Cr–Cr": 2.85, "Co–Cr": 2.86, "Li–Co": 2.89, "Li–Cr": 2.9}, "lowest_mixture_of_other_formulas": [{"formula": "LiCrO2", "space_group": "R-3m", "share_of_atoms": 0.75, "formation_energy_eV_per_atom": -2.41, "structure_is_from": "the Materials Project"}, {"formula": "LiCoO2", "space_group": "R-3m", "share_of_atoms": 0.25, "formation_energy_eV_per_atom": -1.699, "structure_is_from": "the Materials Project"}], "energy_above_that_mixture_meV_per_atom": 5}, "notes_on_the_results": {"notes": ["Through its 6 O, Li1 shares edges with 6 Li, 2 Co and 4 Cr, and corners with 2 Co and 4 Cr. Through its 6 O, Li2 shares edges with 6 Li and 6 Cr, and corners with 4 Co and 2 Cr. Through its 6 O, Li3 shares edges with 6 Li, 2 Co and 4 Cr, and corners with 6 Cr. Through its 6 O, Co shares edges with 6 Li and 6 Cr, and corners with 6 Li. Through its 6 O, each Cr shares edges with 6 Li, 2 Co and 4 Cr, and corners with 6 Li.", "Another structure of this formula, one from the Materials Project in space group P-1, lies 1 meV per atom below the crystal, which counts as a tie, and has nearly the same volume.", "Occupations of the d shells' natural orbitals, out of 1 for each spin, with U = 2.3 eV on Co and 1 eV on Cr: Co, 1.00 × 3, 0.33 × 2 in both spins; Cr1, majority 0.98 × 3, 0.31 × 2 and minority 0.25, 0.24, 0.10 × 3; Cr2, majority 0.99, 0.98 × 2, 0.31 × 2 and minority 0.25 × 2, 0.10 × 3.", "Whether the band gap is direct is left open, since the calculated cell, of 32 atoms, is nearly 8 copies of a smaller one, whose bands it folds together."]}, "run_times": {"relaxation_and_ground_state": ["r²SCAN+U single point, 23 runs: from 11 s (16 atoms, 48 k-points, spin-polarised, light settings) to 2.0 min (32 atoms, 24 k-points, spin-polarised, light settings) on 4 vCPUs (Intel Xeon), summing to 15 min.", "r²SCAN+U single point, 12 runs (spin-polarised): from 7 s to 39 s (both of those: 16 atoms, 120 k-points, light settings) on 16 vCPUs, summing to 3.3 min.", "r²SCAN+U search for the lowest filling of the orbitals, 2 runs (16 atoms, 20 k-points, spin-polarised, light settings): 8.1 to 13 min each on 4 vCPUs (Intel Xeon).", "r²SCAN+U relaxation, 4 runs (spin-polarised): from 9 s (16 atoms, 60 k-points, 6 steps) to 91 s (32 atoms, 36 k-points, 5 steps) on 16 vCPUs, summing to 2.1 min.", "r²SCAN+U single point with band energies, 3 runs (32 atoms, 144 k-points, spin-polarised): from 21 s (bands at 27 k-points) to 40 s (bands at 10 k-points) on 16 vCPUs, summing to 88 s.", "Together these used 4.2 vCPU-hours."]}}